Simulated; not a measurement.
{"formula": "LaPdSbO6", "space_group": "P-31c", "property": "band gap", "method": {"name": "HSE06, without phonons or spin–orbit coupling, but for the values that name the coupling", "program": "dft", "known_error": "We have no test on such crystals, and in our tests on nine compounds of Pd, Pt or Ir without moments, none an oxide, fluoride or chloride, HSE06 missed the measured gap by 0.3 eV on average, either way."}, "notes": ["If this gap lies between the filled and the empty d levels of Pd, excitations within that shell can absorb light far below it.", "HSE06's band edges were sought on its k-mesh, at points where the ground state's bands lie at or near their edges, and where its own levels pointed to a narrower gap. So a place that symmetry doesn't fix is usually taken from those bands, and is only rough.", "The change that spin–orbit coupling makes to the gap is from HSE06 made self-consistent with it.", "Coordinates of k are in the reciprocal axes of the conventional cell."], "values": {"band_gap_eV": 3.63, "gap_type": "indirect, but nearly direct", "valence_top_at": "near k = (0.58, −0.21, 0.33)", "conduction_bottom_at": "near k = (0.25, 0.25, 0.42)", "least_direct_gap_eV": 3.64, "least_direct_gap_at": "near k = (0.54, −0.25, 0.42)", "band_gap_with_spin_orbit_eV": 3.62, "least_direct_gap_with_spin_orbit_eV": 3.63}, "structure": {"cell": {"a": 5.232, "c": 10.473}, "sites": [["La", "2b", 0, 0, 0], ["Pd", "2c", "1/3", "2/3", 0.25], ["Sb", "2d", "2/3", "1/3", 0.25], ["O", "12i", 0.0012, 0.3673, 0.6446]], "relaxed_in": "r²SCAN", "starting_structure": "a guess, made by putting other elements into another crystal's structure, and relaxing or resizing it with learned potentials"}, "ground_state": {"method": "r²SCAN", "program": "dft", "energy_above_hull_meV_per_atom": 0, "band_gap_eV": 2.27, "band_gap_with_spin_orbit_eV": 2.26, "magnetic_order": "none"}, "notes_on_the_results": {"notes": ["At their nearest, the two edges' k-points lie 0.21 Å⁻¹ apart."]}, "run_times": {"this_property": ["HSE06 single point with band energies, 2 runs (18 atoms): 27 s (32 k-points, bands at 3 k-points) and 37 s (48 k-points, bands at 5 k-points) on 16 vCPUs (AMD EPYC).", "HSE06+SOC single point with band energies (18 atoms, 32 k-points, bands at 3 k-points): 2.3 min on 32 vCPUs (AMD EPYC).", "Together these used 90 vCPU-minutes."]}}